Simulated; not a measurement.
{"formula": "V6C5", "space_group": "P3_112", "property": "surface energy and work function", "of": {"face": "(0 0 0 1)", "terminations": ["half a plane of C, with 3 V at 1.24 Å beneath it as cut", "half a plane of C, with 3 V at 1.24 Å beneath it as cut"]}, "method": {"name": "r²SCAN on a slab", "program": "dft", "known_error": "In our r²SCAN tests, work functions were 0.2 eV too low on average and up to 0.7 (37 faces of 16 crystals), and five elements' mean surface energies within 21% of measurement; compounds' are untested."}, "notes": ["The surface stress is rough: in our test on one face of a metal, it went from 0.8 to 1.9 N/m with the mesh and the thickness.", "The cut leaves half of one plane on each side, and a face that ends in a whole plane can have very different values.", "The cut breaks 40.2 V–V (2.82 to 3.17 Å) and 26.8 V–C (2.02 to 2.08 Å) bonds per nm², for the two new faces together.", "The slab's two sides end in the same planes, but their atoms may lie differently, so its energy and stress are their means, and any pair of numbers has one for each.", "The slab is bare and stoichiometric. A learned potential (PET-OMat) chose its cut and starting positions, from which r²SCAN relaxed it, with its middle held. A reconstruction may have been missed, and no other thickness was tried."], "caution": "The crystal's structure or ground state is in some doubt; see the notes after the results.", "values": {"mean_surface_energy_J_per_m2": 3.38, "work_function_eV": [5.41, 5.42], "mean_tensile_surface_stress_averaged_over_directions_N_per_m": 1.4, "outer_atoms_move_out_from_slab_middle_A": [{"C": -0.17}, {"C": -0.17}]}, "structure": {"cell": {"a": 5.083, "c": 14.3}, "sites": [["V", "6c", 0.1357, 0.2475, 0.4094], ["V", "6c", 0.1109, 0.5844, 0.2509], ["V", "6c", 0.4719, 0.2223, 0.2518], ["C", "3a", 0.1078, 0.8922, "1/3"], ["C", "3a", 0.4439, 0.5561, "1/3"], ["C", "3a", 0.7798, 0.2202, "1/3"], ["C", "3b", 0.4461, 0.5539, "5/6"], ["C", "3b", 0.7798, 0.2202, "5/6"]], "relaxed_in": "r²SCAN", "starting_structure": "a measured one from the Crystallography Open Database", "slab": {"atoms": 33, "thickness_A": 14.3, "surface_cell": {"a": 5.08, "b": 5.08, "gamma": 120.0}}}, "ground_state": {"method": "r²SCAN", "program": "dft", "energy_above_hull_meV_per_atom": 0, "magnetic_order": "none"}, "notes_on_the_results": {"notes": ["Another cut of this face gives 3.82 J/m², as the mean of its two sides.", "Another cut of this face gives 3.5 J/m².", "The remaining notes are on the crystal's structure and ground state.", "Learned potentials relaxed some other structures of this formula and put them higher, and DFT didn't calculate them, so one may still be lower."]}, "run_times": {"this_property": ["The learned potential PET-OMat, first guess at the structure, which DFT may not use (33 atoms): 7 s on 4 vCPUs (Intel Xeon).", "The learned potential PET-OMat, screening and relaxations of candidate slabs, 4 runs: from 69 s (at most 112 atoms, 1 face) to 3.0 min (at most 200 atoms, 10 faces) on 16 vCPUs, summing to 8.0 min.", "r²SCAN relaxation in a fixed cell, 6 runs (cell with vacuum): from 61 s (33 atoms, 64 k-points, 5 steps) to 6.8 min (165 atoms, 15 k-points, 5 steps) on 16 vCPUs (AMD EPYC), summing to 16 min.", "r²SCAN single point, 9 runs: from 40 s (33 atoms, 605 k-points) to 4.4 min (165 atoms, 28 k-points, cell with vacuum) on 16 vCPUs (AMD EPYC), summing to 20 min.", "r²SCAN single point (33 atoms, 896 k-points): 11 s on one H100 GPU.", "Together these used 12 vCPU-hours and 11 s of an H100.", "These runs were for 6 cuts of its faces together."]}}